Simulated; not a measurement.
{"formula": "CuInO(PO4)", "space_group": "Pnma", "property": "dielectric response", "method": {"name": "r²SCAN finite displacements for the vibrations and the Born charges, by forces and Berry phases, and HSE06 perturbation theory for the electronic permittivity, at 0 K, in its magnetic order and averaged over that order's domains", "program": "dft", "known_error": "In our tests of this method on magnetic insulators in which HSE06 gave a value, most of them with a U, the electronic permittivity was typically 5% from the measured one (12 crystals, whose mean errors reached 10%), and the static one typically 7% (15, many measured at room temperature, whose mean errors reached 21%)."}, "notes": ["Perturbation theory here doesn't take r²SCAN with spin, so the electronic permittivity is HSE06's, on the same structure.", "The indices and the reflectance, at normal incidence, hold well below the gap and above the vibrations, and the polarisability is by Clausius and Mossotti's relation. A single permittivity is a mean over directions, and the single index and the reflectance follow from the mean electronic permittivity. The principal indices are listed lowest first, and the birefringence is their spread.", "Tensors have x along a and y in the plane of a and b, and a Born tensor is that of the atom at its site's listed position, with a row for each direction of the field. An element's sites are numbered in the structure's order.", "The listed frequencies are harmonic, at Γ and transverse, with each degenerate set given once. Stability away from Γ wasn't calculated.", "The remaining notes are on the crystal's structure and ground state.", "r²SCAN can choose the wrong magnetic order, or give one to a crystal that really has none."], "caution": "The crystal's structure or ground state is in some doubt; see the notes after the results.", "structure": {"cell": {"a": 7.84, "b": 6.645, "c": 7.277}, "sites": [["Cu", "4a", 0, 0, 0], ["In", "4c", 0.1774, 0.25, 0.2874], ["P", "4c", 0.3951, 0.25, 0.8583], ["O", "4c", 0.0681, 0.25, 0.5489], ["O", "4c", 0.2457, 0.25, 0.9925], ["O", "4c", 0.4319, 0.25, 0.3762], ["O", "8d", 0.1215, 0.563, 0.2308]], "relaxed_in": "r²SCAN", "starting_structure": "a measured one from the Crystallography Open Database"}, "values": {"static_permittivity": 8.36, "electronic_permittivity": 3.3, "ionic_permittivity": 5.06, "refractive_index": 1.82, "principal_refractive_indices": [1.776, 1.83, 1.846], "birefringence": 0.07, "reflectance_below_the_gap": 0.084, "electronic_polarisability_Å3_per_formula_unit": 9.83, "static_permittivity_tensor": [[8.98, 0, 0], [0, 9.1, 0], [0, 0, 6.99]], "electronic_permittivity_tensor": [[3.15, 0, 0], [0, 3.41, 0], [0, 0, 3.35]], "born_charges_e": [{"site": "Cu", "mean": 1.94, "tensor": [[1.51, -0.15, 0.25], [-0.32, 2.27, 0.32], [0.25, 0.11, 2.04]]}, {"site": "In", "mean": 3.46, "tensor": [[3.59, 0, -0.06], [0, 3.18, 0], [0.29, 0, 3.62]]}, {"site": "P", "mean": 3.91, "tensor": [[3.56, 0, -0.24], [0, 4.12, 0], [0.49, 0, 4.06]]}, {"site": "O1", "mean": -1.78, "tensor": [[-2.16, 0, 0.67], [0, -1.12, 0], [1.02, 0, -2.04]]}, {"site": "O2", "mean": -1.98, "tensor": [[-2.28, 0, 0.85], [0, -1.32, 0], [0.89, 0, -2.34]]}, {"site": "O3", "mean": -1.79, "tensor": [[-1.99, 0, -0.19], [0, -1.94, 0], [-0.26, 0, -1.44]]}, {"site": "O4", "mean": -1.89, "tensor": [[-1.12, 0.08, -0.25], [0.17, -2.59, -0.76], [-0.13, -0.8, -1.95]]}], "infrared_active_frequencies_cm-1": [111, 113, 118, 133, 143, 145, 147, 155, 166, 174, 188, 206, 255, 268, 270, 277, 293, 330, 332, 334, 414, 414, 422, 474, 483, 505, 549, 561, 567, 571, 573, 621, 626, 962, 974, 980, 1042, 1080, 1112, 1141], "permittivity_that_each_adds": [0.02, 0.0, 0.13, 0.63, 0.0, 0.11, 1.33, 0.0, 0.0, 0.09, 0.04, 0.01, 0.0, 0.23, 0.24, 0.04, 0.02, 0.04, 0.41, 0.25, 0.0, 0.2, 0.01, 0.0, 0.07, 0.23, 0.1, 0.04, 0.06, 0.0, 0.07, 0.03, 0.03, 0.23, 0.07, 0.0, 0.13, 0.03, 0.1, 0.03], "other_optical_frequencies_cm-1": [56, 63, 85, 97, 116, 117, 126, 129, 133, 134, 144, 158, 168, 175, 198, 203, 204, 235, 263, 264, 287, 294, 348, 349, 350, 382, 385, 392, 405, 424, 452, 467, 475, 481, 504, 541, 543, 562, 565, 566, 566, 580, 612, 626, 961, 970, 974, 977, 981, 1033, 1085, 1108, 1121], "highest_polar_longitudinal_frequency_cm-1": 1184}, "ground_state": {"method": "r²SCAN", "program": "dft", "energy_above_hull_meV_per_atom": 15, "magnetic_order": "antiferromagnetic"}, "notes_on_the_results": {"notes": ["Of the 5.06 that the ions add to the mean permittivity, 1.33 comes from the vibration at 147 cm⁻¹ (kinetic energy 58% O, 14% Cu, 14% P and 14% In), 0.63 from that at 133 cm⁻¹ (42% O, 30% Cu and 25% In) and 0.41 from that at 332 cm⁻¹ (49% O, 31% Cu and 16% P). The lowest vibration that adds 0.1 or more is at 118 cm⁻¹ (83% Cu and 16% O), and adds 0.13. The polar vibrations' mean frequency, weighted by what each adds and taken over inverse squares, is 193 cm⁻¹.", "The lowest optical vibration's kinetic energy is 38% O, 36% In and 22% Cu, and the highest one's 62% O and 38% P.", "The structure's symmetry forbids piezoelectricity.", "For comparison, the crystal was relaxed again and calculated wholly in PBEsol, with a U of 7 eV on Cu. Its volume there is 0.1% larger. Its gap on the k-mesh is then 2.07 eV. That gives a mean electronic permittivity of 3.95 and a static one of 9.42, with the lowest vibration at 54 cm⁻¹. That relaxation, and any run in PBEsol with phonons or Berry phases, count in this record's times, but not in its values.", "The remaining notes are on the crystal's structure and ground state.", "Without a U, the gap in r²SCAN of a compound with moments on an open d shell can be several times too narrow."]}, "run_times": {"this_property": ["r²SCAN finite-difference Γ-point phonons with their ground state (64 atoms, 24 k-points, spin-polarised): 62 min on 16 vCPUs (AMD EPYC).", "r²SCAN single point with Berry-phase polarisation, 59 runs (64 atoms, 45 k-points, spin-polarised): 45 s to 3.9 min each on 16 vCPUs, summing to 2.0 h.", "HSE06 single point (64 atoms, 8 k-points, spin-polarised): 2.1 min on 16 vCPUs (AMD EPYC).", "HSE06 DFPT permittivity and Born charges with their ground state (64 atoms, 8 k-points, further k-points of its own for the field's response, spin-polarised): 18 min on 32 vCPUs (AMD EPYC).", "PBEsol+U single point, 3 runs (64 atoms, spin-polarised): from 19 s (18 k-points) to 35 s (54 k-points) on 16 vCPUs (AMD EPYC), summing to 81 s.", "PBEsol+U search for the lowest filling of the orbitals (64 atoms, 4 k-points, spin-polarised, light settings): 1.7 min on 4 vCPUs (AMD EPYC).", "PBEsol+U relaxation (64 atoms, 18 k-points, spin-polarised, 7 steps): 56 s on 16 vCPUs (AMD EPYC).", "PBEsol+U single point with band energies, 2 runs (64 atoms, 54 k-points, spin-polarised): 69 s (bands at 35 k-points) and 1.8 min (bands at 59 k-points) on 16 vCPUs (AMD EPYC).", "PBEsol+U DFPT Γ-point phonons, permittivity and Born charges with their ground state (64 atoms, 24 k-points, further k-points of its own for the field's response, spin-polarised): 22 min on 16 vCPUs (AMD EPYC).", "Together these used 65 vCPU-hours."]}}